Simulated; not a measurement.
{"formula": "NaSbBr2Cl4", "space_group": "P4_2/m", "property": "spin–orbit splittings at the band edges", "method": {"name": "r²SCAN with spin–orbit coupling", "program": "dft", "known_error": "In our tests on 11 semiconductors with no atom heavier than tellurium, r²SCAN's split-off energies were typically 5% under the measured ones (in Carrier and Wei, arXiv:cond-mat/0403409), while its gaps are usually too narrow, and its spin splittings have had only one test against measurement (Sakano et al., arXiv:1205.3005)."}, "notes": ["The bands, and so the gap, were made self-consistent with spin–orbit coupling, with no atom moved.", "The crystal has an inversion, which with time reversal keeps every level twofold, so no band's spins are split.", "Coordinates of k are in the reciprocal axes of the conventional cell.", "The remaining notes are on the crystal's structure and ground state.", "The gap of a halide in r²SCAN+rVV10 is typically 25 to 35% too narrow, by our tests."], "structure": {"cell": {"a": 6.379, "c": 10.798}, "sites": [["Na", "2e", 0, 0, 0.25], ["Sb", "2c", 0, 0.5, 0], ["Br", "4j", 0.2381, 0.1785, 0], ["Cl", "8k", 0.2182, 0.6532, 0.1576]], "relaxed_in": "r²SCAN+rVV10", "starting_structure": "a calculated one, made by putting other elements into a structure from the Materials Project or the Crystallography Open Database and relaxing it with the learned potential PET-OMat"}, "values": {"r²SCAN_gap_without_the_coupling_eV": 1.99, "r²SCAN_gap_with_the_coupling_eV": 1.94, "valence_top_at": "near k = (0.42, 0.08, 0.5)", "conduction_bottom_at": "Γ", "valence_spin_splitting_meV": 0, "valence_spin_splitting_coefficient_α_eV_Å": 0, "conduction_spin_splitting_meV": 0, "conduction_spin_splitting_coefficient_α_eV_Å": 0}, "ground_state": {"method": "r²SCAN+rVV10", "program": "dft", "energy_above_hull_meV_per_atom": 0, "magnetic_order": "none"}, "notes_on_the_results": {"notes": ["Without the coupling, neither edge is a threefold level that lies clear of the other bands, so no split-off energy is given."]}, "run_times": {"this_property": ["r²SCAN single point, 2 runs (16 atoms): 15 s (36 k-points) and 24 s (96 k-points) on 4 vCPUs (Intel Xeon).", "r²SCAN single point with band energies (16 atoms, 36 k-points, bands at 28 k-points): 6 s on 16 vCPUs (Intel Xeon).", "r²SCAN single point with band energies (16 atoms, 36 k-points, bands at 19 k-points): 20 s on 4 vCPUs (Intel Xeon).", "r²SCAN+SOC single point with band energies (16 atoms, 36 k-points, with a search for the band edges over many further k-points): 15 s on 16 vCPUs (Intel Xeon).", "Together these used 9.5 vCPU-minutes."]}}